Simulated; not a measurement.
{"formula": "SrIrSiO6", "space_group": "P312", "property": "orbital make-up of the electronic states", "method": {"name": "r²SCAN, with Löwdin's projections of the states", "program": "our DFT code", "known_error": "In our tests on 61 crystals, our DFT code and VASP agreed within 0.05 eV on a centre and 1 point on a share nine times in ten, but another choice of orbitals often changes a share by 10 to 60% of itself, and typically moves a centre by 0.1 eV, or by 0.3 for an early metal's d and 0.7 for a metal's p."}, "notes": ["Our DFT code projects the states on free atoms' orbitals, made orthogonal by Löwdin's method, and our own script averages over energy, so counts and shares are approximate.", "A shell's centre is the mean energy of the middle 80% of its filled states, over all its element's atoms, and its marks are the means around their 10% and 90% points. Its count includes its share of the bonds, so a formally empty shell has one too.", "What a shell has below the lowest energy that is counted, as in the 2s bands of N, O and F, is left out, so its count can be short.", "Energies are from the valence-band top, and states are counted down to −12 eV. A shell may have gaps between its marks, so its centre is a mean and needn't be a level. Weight in a distant band can pull a mark far out, and the centre too.", "The shares of the highest filled and the lowest empty state are means over any states that are degenerate with them. Those within 0.3 eV can differ, since a flatter band nearby can outweigh that state.", "The rest of the states lies in shells that aren't named, such as most elements' outer s, or in no orbital, as between the atoms. Most metals' empty p shells aren't projected on, so their neighbours' counts and shares take in part of that weight.", "The empty d shell of Sr is projected on for the shares, and not for the counts.", "The d shell of Sr is wide enough to take in part of the neighbours' states, so its weight in the filled states can be too high.", "These states are calculated without spin–orbit coupling, which would split Ir 5d.", "The remaining notes are on the crystal's structure and ground state.", "The magnetic orders were compared without spin–orbit coupling, which is strong on Ir, and can change which is lowest.", "r²SCAN can choose the wrong magnetic order, or give one to a crystal that really has none."], "caution": "The crystal's structure or ground state is in some doubt; see the notes after the results.", "structure": {"cell": {"a": 4.951, "c": 5.405}, "sites": [["Sr", "1a", 0, 0, 0], ["Ir", "1d", "1/3", "2/3", 0.5], ["Si", "1f", "2/3", "1/3", 0.5], ["O", "6l", 0.386, 0.0212, 0.3124]], "relaxed_in": "r²SCAN", "starting_structure": "a calculated one from the Alexandria database"}, "values": {"filled_shells": {"Ir 5d": {"electrons_per_atom": 6.1, "centre_eV": -4.75, "lower_mark_eV": -7.2, "upper_mark_eV": -0.4}, "Si 3p": {"electrons_per_atom": 0.8, "centre_eV": -5.37, "lower_mark_eV": -7.1, "upper_mark_eV": -2.5}, "O 2p": {"electrons_per_atom": 4.9, "centre_eV": -3.29, "lower_mark_eV": -6.6, "upper_mark_eV": -1.1}}, "shares_within_0.3_eV_of_the_valence_band_top_percent": {"O 2p": 61, "Ir 5d": 35, "Sr 4d": 1, "Si 3p": 1, "the rest": 2}, "shares_within_0.3_eV_of_the_conduction_band_bottom_percent": {"Ir 5d": 50, "O 2p": 45, "Sr 4d": 2, "Si 3p": 1, "the rest": 3}, "shares_of_the_highest_filled_state_percent": {"O 2p": 64, "Ir 5d": 33, "Si 3p": 1, "Sr 4d": 1, "the rest": 1}, "shares_of_the_lowest_empty_state_percent": {"Ir 5d": 53, "O 2p": 40, "Sr 4d": 3, "the rest": 4}}, "ground_state": {"method": "r²SCAN", "program": "our DFT code", "energy_above_hull_meV_per_atom": 76, "magnetic_order": "antiferromagnetic"}, "notes_on_the_results": {"notes": ["The remaining notes are on the crystal's structure and ground state.", "Without a U, the gap in r²SCAN of a compound with moments on an open d shell can be several times too narrow."]}, "run_times": {"this_property": ["Our DFT code, r²SCAN single point with density of states, 2 runs (18 atoms, 144 k-points, 770-point k-mesh for the density of states, spin-polarised): 75 to 76 s each on 16 vCPUs (AMD EPYC).", "Of these, the runs added for the analysis of the shells (methods run: r²SCAN) used 20 vCPU-minutes.", "Of these, the runs added for the analysis of the band edges (methods run: r²SCAN) used 20 vCPU-minutes.", "A calculation may also rest on runs that weren't added for it."]}}